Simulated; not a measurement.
{"formula": "Cs2VBr4Cl2", "space_group": "Fmmm", "property": "refractive index and optical absorption", "method": {"name": "r²SCAN+U+rVV10 by independent particles, moved to HSE06's gap, without excitons, local fields, phonons or spin–orbit coupling", "program": "dft", "known_error": "We have no test on magnets, and in our tests on 54 other crystals with direct gaps over 1.2 eV, it missed the refractive index measured below the gap by 3% on average."}, "notes": ["HSE06 can hold up moments and open a false gap in a compound that is really a metal, as many with one d electron or a mixed valence are.", "The onsets share the error of HSE06's gap. In our tests on 44 magnetic insulators of 3d metals, HSE06 missed the measured gap, mostly an edge of absorption, by 0.7 eV on average, and was usually too wide.", "The remaining notes are on the crystal's structure and ground state.", "In our tests on five chlorides and bromides, the gap in r²SCAN with a U was up to 1.5 eV too narrow.", "r²SCAN+U+rVV10 can choose the wrong magnetic order, or give one to a crystal that really has none.", "A U can give moments to a compound with one d electron that really has none, as it does the metal SrVO₃, and VO₂, whose ions really pair.", "With a U, an order of the d orbitals can distort a crystal far more than it really does."], "caution": "Some of these results are doubtful; see the notes after them.", "structure": {"cell": {"a": 10.392, "b": 10.421, "c": 10.525}, "sites": [["Cs", "8f", 0.25, 0.25, 0.25], ["V", "4a", 0, 0, 0], ["Br", "8g", 0.24, 0, 0], ["Br", "8i", 0, 0, 0.2386], ["Cl", "8h", 0, 0.2209, 0]], "relaxed_in": "r²SCAN+U+rVV10 (U = 1 eV on V)", "starting_structure": "a calculated one from the Alexandria database"}, "values": {"refractive_index_at_long_wavelengths": 2.02, "electronic_permittivity": 4.09, "refractive_index_at_589_nm": 2.59, "refractive_index_at_589_nm_by_polarisation": {"along a": 2.69, "along b": 2.31, "along c": 2.75}, "birefringence_at_long_wavelengths": 0.083, "birefringence_at_589_nm": 0.453, "abbe_number": null, "onset_of_direct_absorption_at_1_per_μm_eV": 2.05, "onset_above_band_gap_eV": 0.46, "onset_of_direct_absorption_at_10_per_μm_eV": 2.14, "direct_absorption_at_589_nm_per_μm": 4.7, "efficiency_of_an_ideal_solar_cell_0.5_μm_thick_by_direct_absorption_percent": 17.6}, "ground_state": {"method": "r²SCAN+U+rVV10", "program": "dft", "energy_above_hull_meV_per_atom": 11, "magnetic_order": "ferromagnetic", "kind_of_order_is_decided_in_this_method": false}, "notes_on_the_results": {"notes": ["Every transition is moved up by 0.90 eV, which makes the least direct gap 1.75 eV, as in HSE06. The band gap in HSE06 is 1.59 eV, and without a phonon or the flip of a spin nothing is absorbed between the two.", "The transition across r²SCAN+U+rVV10's least direct gap, at Γ, is forbidden or nearly so: its Kane energy 2|p|²/m is under 0.01 eV. The first transition at that point whose mean Kane energy is 1 eV or more lies 2.18 eV higher.", "The polarisations' onsets lie close together: their spread, from where one reaches 1 per μm to where all do, is 0.07 eV.", "Up to 9 eV, the mean ε₂, smoothed by 0.1 eV, has peaks of 3.2 at 4.6 eV and 2.1 at 6.5 eV.", "Light of 589 nm lies above the direct gap, so the index there is the real part of a complex one, which we haven't tested and which can change fast with the wavelength. The mean index doesn't rise from 656 nm to 486, where it is 2.26 and 2.14, so it has no Abbe number.", "Sunlight (AM1.5G) offers 25.8 mA/cm² above the band gap of 1.59 eV, of which a film 500 nm thick on a mirror, with no reflection at its front, absorbs 15.0 by direct transitions. With only the radiative loss of a perfect absorber with that gap, a film's efficiency would be 17.6%. That is as uncertain as the absorption near the edge.", "The shift exceeds the gap that it corrects, so the strength of the absorption near the edge is uncertain. Where that absorption is strong, the index is uncertain too, even at long wavelengths. In a magnet one shift for all transitions is crude, and those within an ion's own shell, which colour many such crystals, are missing.", "The order of its spins splits polarisations that the given structure makes alike, so the spread of the onsets is unsure, and the birefringence may owe something to that order.", "The remaining notes are on the crystal's structure and ground state.", "The crystal's structure is within 0.1 Å of space group I4/mmm.", "The crystal's relaxation began in space group I4/mmm with 9 atoms in the primitive cell, and didn't keep that symmetry.", "The magnetic order is undecided, since the lowest states are too close to rank with confidence. The spins lie 7.4 Å or more apart and hardly couple, so they would be paramagnetic at all but the lowest temperatures.", "The gap depends on the order: in r²SCAN+U+rVV10 and on the same k-points, another state, with opposed spins and no net moment, has a gap that is 0.13 eV wider."]}, "run_times": {"this_property": ["HSE06 single point with band energies (9 atoms, 3×3×3 k-mesh, bands at 5 k-points, spin-polarised): 27 s on 16 vCPUs (AMD EPYC).", "r²SCAN+U+rVV10 single point with independent-particle optics (9 atoms, 128 k-points, 92 bands, k·p interpolation between the k-points, spin-polarised): 44 s on 16 vCPUs (AMD EPYC).", "r²SCAN+U+rVV10 single point with independent-particle optics (9 atoms, 128 k-points, 1 k-point for the optics, 21 empty bands, spin-polarised): 35 s on 16 vCPUs (AMD EPYC).", "Together these used 28 vCPU-minutes."]}}